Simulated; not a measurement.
{"formula": "Y5Cu4Zn", "space_group": "P4/mmm", "property": "orbital make-up of the electronic states", "method": {"name": "r²SCAN, with Löwdin's projections of the states", "program": "our DFT code", "known_error": "In our tests on 61 crystals, our DFT code and VASP agreed within 0.05 eV on a centre and 1 point on a share nine times in ten, but another choice of orbitals often changes a share by 10 to 60% of itself, and typically moves a centre by 0.1 eV, or by 0.3 for an early metal's d and 0.7 for a metal's p."}, "notes": ["Our DFT code projects the states on free atoms' orbitals, made orthogonal by Löwdin's method, and our own script averages over energy, so counts and shares are approximate.", "A shell's centre is the mean energy of the middle 80% of its filled states, over all its element's atoms, and its marks are the means around their 10% and 90% points. Its count includes its share of the bonds, so a formally empty shell has one too.", "In our tests against measurement (in arXiv:1505.05245 and arXiv:2007.11150), r²SCAN put the d states of Zn and Cd 1.6 to 3.2 eV too high.", "Energies are from the Fermi level, and states are counted down to −12 eV, or −17 for Y 4d and Zn 3d. A shell may have gaps between its marks, so its centre is a mean and needn't be a level. Weight in a distant band can pull a mark far out, and the centre too.", "Densities of states are of both spins, and are converged to about 5%, except beside narrow peaks and in dips. Those at the Fermi level are averaged over about 0.1 eV, so beside a steep edge they take in its tail.", "The rest of the states lies in shells that aren't named, such as most elements' outer s, or in no orbital, as between the atoms. Most metals' empty p shells aren't projected on, so their neighbours' counts and shares take in part of that weight.", "The d shell of Y is wide enough to take in part of the neighbours' states, so its weight in the filled states and at the Fermi level can be too high."], "structure": {"cell": {"a": 3.479, "c": 17.455}, "sites": [["Y", "1a", 0, 0, 0], ["Y", "2g", 0, 0, 0.198], ["Y", "2g", 0, 0, 0.3951], ["Cu", "2h", 0.5, 0.5, 0.0983], ["Cu", "2h", 0.5, 0.5, 0.2979], ["Zn", "1d", 0.5, 0.5, 0.5]], "relaxed_in": "r²SCAN", "starting_structure": "a calculated one from the Alexandria database"}, "values": {"filled_shells": {"Y 4d": {"electrons_per_atom": 2.3, "centre_eV": -1.95, "lower_mark_eV": -4.1, "upper_mark_eV": -0.3}, "Cu 3d": {"electrons_per_atom": 9.7, "centre_eV": -3.15, "lower_mark_eV": -3.5, "upper_mark_eV": -2.7}, "Zn 3d": {"electrons_per_atom": 9.9, "centre_eV": -7.31, "lower_mark_eV": -7.4, "upper_mark_eV": -7.2}}, "states_at_the_fermi_level_per_eV_per_atom": 0.56, "mean_states_per_eV_per_atom_in_ranges_from_the_fermi_level": {"−1.5 to 0 eV": 0.61, "−0.3 to 0 eV": 0.56, "0 to 0.3 eV": 0.65, "0 to 1.5 eV": 0.69}, "shares_at_the_fermi_level_percent": {"Y 4d": 67, "Cu 3d": 6, "the rest": 26}, "states_at_the_fermi_level_per_eV_per_atom_of_its_element": {"Y 4d": 0.75, "Cu 3d": 0.089, "Zn 3d": 0.015}}, "ground_state": {"method": "r²SCAN", "program": "our DFT code", "energy_above_hull_meV_per_atom": 18, "magnetic_order": "none"}, "notes_on_the_results": {"notes": ["Within 1.5 eV of the Fermi level the density of states, per eV and atom and averaged over about 0.1 eV, is highest (1.52) at +0.65 eV. It stays above half of that from +0.33 to +0.88 eV. Within 1.5 eV of the Fermi level it is lowest (0.15) at +1.15 eV."]}, "run_times": {"this_property": ["Our DFT code, r²SCAN single point with density of states (10 atoms, 300 k-points, 1,444-point k-mesh for the density of states): 22 s on 16 vCPUs (AMD EPYC)."]}}